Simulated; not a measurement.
{"formula": "Zr2Ag3Al2", "space_group": "Cmmm", "property": "electric field gradients and quadrupole couplings", "method": {"name": "r²SCAN", "program": "dft", "known_error": "In our tests on 74 crystals, 83 quadrupole couplings of various elements lay typically 10% from the measured ones, and within 25% four times in five, though small ones can be far off."}, "notes": ["The gradients are for atoms at rest. Vzz is the tensor's principal value of largest size. A coupling is the size of eQVzz/h, for the isotope's tabulated quadrupole moment Q (Stone, IAEA, INDC(NDS)-0833, 2021). A site's number counts its element's sites in the structure's order."], "caution": "Some of these results are doubtful; see the notes after them.", "values": {"sites": {"Zr": {"Vzz_1e21_V_per_m2": -7.5, "asymmetry": 0.19, "isotope": "91Zr", "quadrupole_coupling_size_MHz": 31.9, "highest_NQR_line_MHz": 9.51}, "Ag1": {"Vzz_1e21_V_per_m2": 1.59, "asymmetry": 0.67}, "Ag2": {"Vzz_1e21_V_per_m2": 2.44, "asymmetry": 0.84}, "Al": {"Vzz_1e21_V_per_m2": 1.55, "asymmetry": 0.26, "Vzz_axis": "along c", "isotope": "27Al", "quadrupole_coupling_size_MHz": 5.51, "highest_NQR_line_MHz": 1.63}}}, "structure": {"cell": {"a": 4.32, "b": 19.256, "c": 3.101}, "sites": [["Zr", "4i", 0, 0.1573, 0], ["Ag", "2a", 0, 0, 0], ["Ag", "4j", 0, 0.4278, 0.5], ["Al", "4j", 0, 0.2866, 0.5]], "relaxed_in": "r²SCAN", "starting_structure": "a calculated one from the Alexandria database"}, "ground_state": {"method": "r²SCAN", "program": "dft", "energy_above_hull_meV_per_atom": 103, "magnetic_order": "none"}, "notes_on_the_results": {"notes": ["By Löwdin's projections, Al's p orbital along the axis of Vzz holds 0.76 electrons, and the two across it 0.83 each on average. These counts move charge from anions to cations, so they compare only between sites with like neighbours, and to about 0.03 electron. In our tests an imbalance of under 0.2 electron followed the gradient poorly.", "At Zr, Ag1 and Ag2, a coarser mesh of k-points may change the gradient by up to a quarter, or by 0.04 × 10²¹ V/m² where it is small.", "Where the asymmetry is near 1, Vzz's sign and axis say little."]}, "run_times": {"this_property": ["r²SCAN single point with electric field gradients, 2 runs (7 atoms): 10 s (1,500 k-points) and 17 s (3,240 k-points) on 16 vCPUs (AMD EPYC).", "r²SCAN single point (7 atoms, 704 k-points): 23 s on 4 vCPUs (AMD EPYC).", "Together these used 8.7 vCPU-minutes."]}}